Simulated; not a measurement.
{"formula": "Sc2RhB6", "space_group": "Pbam", "property": "relaxed structure and formation energy", "method": {"name": "r²SCAN", "program": "dft", "known_error": "On alloys and other crystals with few anions or none in our tests, it missed measured formation enthalpies by 0.05 eV per atom and volumes by 1.5% on average. Its competing phases and elements may have used one too. Put on one zero, their energies agreed within 0.13 meV per atom in nine of ten, but about one magnetic run in fifty ended in another state."}, "notes": ["A learned potential took the relaxation's first steps, and DFT finished it. No distortion of lower symmetry was looked for, except any that an order of spins or orbitals brings, so the crystal may be unstable against one.", "The hull is built from a list of measured and predicted phases of these elements, in the same method. Most of those were relaxed by a learned potential and then loosely by DFT, which in a few left the potential's cell as it was.", "In our tests the cohesive energies of 22 transition metals missed by 0.4 eV per atom on average, and a compound carries its elements' errors in proportion.", "The states at the Fermi level are averaged over about 0.1 eV.", "A label such as Sc1 counts that element's sites, in the structure's order.", "The formation energy is relative to hcp Sc (ferromagnetic in r²SCAN, unlike the real metal; the moments lower it by about 40 meV per atom), fcc Rh and α-rhombohedral B.", "Our list of phases has no other structure of this formula, so none was compared."], "structure": {"cell": {"a": 8.9, "b": 11.182, "c": 3.452}, "sites": [["Sc", "4g", 0.0558, 0.1261, 0], ["Sc", "4g", 0.1814, 0.4144, 0], ["Rh", "4g", 0.1406, 0.6803, 0], ["B", "4h", 0.0201, 0.287, 0.5], ["B", "4h", 0.0541, 0.5637, 0.5], ["B", "4h", 0.1034, 0.972, 0.5], ["B", "4h", 0.1314, 0.8187, 0.5], ["B", "4h", 0.204, 0.2377, 0.5], ["B", "4h", 0.2478, 0.0782, 0.5]], "relaxed_in": "r²SCAN", "before_relaxation": {"source": "a calculated one from the Materials Project", "space_group": "Pbam", "cell": {"a": 8.909, "b": 11.192, "c": 3.459}, "sites": [["Sc", "4g", 0.0556, 0.1261, 0], ["Sc", "4g", 0.1811, 0.4144, 0], ["Rh", "4g", 0.1408, 0.6802, 0], ["B", "4h", 0.0197, 0.2871, 0.5], ["B", "4h", 0.054, 0.5637, 0.5], ["B", "4h", 0.1036, 0.972, 0.5], ["B", "4h", 0.1316, 0.8186, 0.5], ["B", "4h", 0.2038, 0.2377, 0.5], ["B", "4h", 0.2477, 0.0784, 0.5]]}}, "values": {"formation_energy_eV_per_atom": -0.787, "energy_above_hull_meV_per_atom": 0, "cohesive_energy_eV_per_atom": 6.41, "band_gap_eV": 0.0, "states_at_fermi_level_per_eV_per_atom": 0.3, "unenhanced_sommerfeld_coefficient_mJ_per_K2_per_mol_of_atoms": 0.72, "density_g_per_cm3": 4.98, "volume_Å3_per_atom": 9.54, "magnetic_order": "none", "dimensions_of_bonding": 3, "is_polar": false, "nearest_neighbours_Å": {"B–B": 1.72, "Rh–B": 2.27, "Sc–B": 2.48}, "neighbours": {"Sc1": "12 B (4 at 2.48, 4 at 2.49 and 4 at 2.51 Å), 2 Rh at 2.77 and 2.78 Å and 6 Sc at 2.99 to 3.45 Å", "Sc2": "14 B at 2.60 to 2.73 Å, 3 Rh (1 at 3.00 and 2 at 3.06 Å) and 5 Sc at 3.33 to 3.45 Å", "Rh": "10 B (2 at 2.27, 6 at 2.30 and 2 at 2.32 Å) and 5 Sc at 2.77 to 3.06 Å", "B1, B2, B4 and B5": "3 B at 1.72 to 1.83 Å, 2 Rh at 2.27 to 2.32 Å and 4 Sc at 2.48 to 2.73 Å", "B3": "3 B (1 at 1.73, 1 at 1.75 and 1 at 1.94 Å) and 6 Sc (2 at 2.48, 2 at 2.49 and 2 at 2.66 Å)", "B6": "3 B (1 at 1.75, 1 at 1.77 and 1 at 1.83 Å), 2 Rh at 2.30 Å and 4 Sc (2 at 2.49 and 2 at 2.60 Å)"}, "shortest_distances_of_other_pairs_Å": {"Rh–Rh": 3.45}, "lowest_mixture_of_other_formulas": [{"formula": "ScRhB4", "space_group": "Pbam", "share_of_atoms": 0.667, "formation_energy_eV_per_atom": -0.654, "structure_is_by_analogy": true}, {"formula": "ScB2", "space_group": "P6/mmm", "share_of_atoms": 0.333, "formation_energy_eV_per_atom": -0.903, "structure_is_from": "the Materials Project"}], "energy_above_that_mixture_meV_per_atom": -50}, "notes_on_the_results": {"notes": ["The relaxed crystal is itself among the listed phases, one from the Materials Project, and the Materials Project or the COD lists a sample in its space group.", "No lower state came from starting with parallel or opposed spins."]}, "run_times": {"relaxation_and_ground_state": ["The learned potential PET-MAD, first guess at the structure, which DFT may not use (36 atoms): 11 s on 4 vCPUs (AMD EPYC).", "r²SCAN single point (36 atoms, 32 k-points, spin-polarised): 32 s on 4 vCPUs (AMD EPYC).", "r²SCAN single point, 10 runs: from 9 s (36 atoms, 96 k-points, light settings) to 38 s (72 atoms, 48 k-points, spin-polarised, light settings) on 16 vCPUs, summing to 3.9 min.", "r²SCAN relaxation (36 atoms, 126 k-points, 5 steps): 18 s on 16 vCPUs (AMD EPYC).", "r²SCAN single point with band energies (36 atoms, 144 k-points, bands at 156 k-points): 31 s on 16 vCPUs (AMD EPYC).", "Together these used 78 vCPU-minutes."]}}